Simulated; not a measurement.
{"formula": "C10H16N6O6", "space_group": "P2_1/c", "property": "Bader charges", "method": {"name": "r²SCAN+rVV10, with Bader's analysis of the density", "program": "our DFT code", "known_error": "In our tests on over 100 crystals, our DFT code's and VASP's mean charges of an element differed by 0.01 e in the median, and by about 0.3 e at most, in perchlorates, where our DFT code's match a calculation with all the electrons."}, "notes": ["Sites are numbered by element in the order of the structure's list, and are given only where an element's atoms differ by 0.05 e or more.", "A Bader charge is not an oxidation state: in a salt it's usually smaller, and in an alloy it also counts how the atoms share the space.", "Our own script averages the atoms' charges, and gives any maximum of the density on a bond between two like atoms of a non-metal or metalloid to those atoms.", "The remaining notes are on the crystal's structure and ground state.", "In a crystal of molecules, the gap in r²SCAN+rVV10 was typically 35 to 45% narrower than by G₀W₀ in our tests."], "structure": {"cell": {"a": 7.36, "b": 10.013, "c": 9.85, "beta": 115.36}, "sites": [["C", "4e", 0.0334, 0.0778, 0.1872], ["C", "4e", 0.0798, 0.0462, 0.0546], ["C", "4e", 0.249, 0.215, 0.772], ["C", "4e", 0.3097, 0.1236, 0.4385], ["C", "4e", 0.4073, 0.1774, 0.9015], ["H", "4e", 0.0253, -0.0132, 0.2451], ["H", "4e", 0.0826, 0.1391, -0.0027], ["H", "4e", 0.1082, 0.6321, 0.3501], ["H", "4e", 0.1718, 0.1653, 0.6658], ["H", "4e", 0.2279, -0.0006, 0.096], ["H", "4e", 0.2956, 0.0314, 0.4904], ["H", "4e", 0.4965, 0.088, 0.9278], ["H", "4e", 0.4445, 0.7215, 0.8874], ["O", "4e", 0.1464, 0.648, 0.0178], ["O", "4e", 0.2488, 0.7283, 0.7179], ["O", "4e", 0.3894, 0.5791, 0.2252], ["N", "4e", 0.1907, 0.1607, 0.2981], ["N", "4e", 0.2616, 0.6653, 0.153], ["N", "4e", 0.4418, 0.2211, 0.5028]], "relaxed_in": "r²SCAN+rVV10", "starting_structure": "a measured one from the Crystallography Open Database"}, "values": {"mean_charges_e": {"C": 0.46, "H": 0.16, "O": -0.58, "N": -0.61}, "charges_of_unlike_sites_e": {"C1": 0.34, "C2": 0.03, "C3": 0.4, "C4": 1.07, "C5": 0.44, "H1": 0.07, "H2": 0.03, "H3": 0.07, "H4": 0.17, "H5": 0.03, "H6": 0.23, "H7": 0.14, "H8": 0.56, "N1": -1.33, "N2": 0.87, "N3": -1.37}, "mean_basin_volumes_Å3": {"C": 9.0, "H": 5.1, "O": 16.0, "N": 10.0}}, "ground_state": {"method": "r²SCAN+rVV10", "program": "our DFT code", "energy_above_hull_meV_per_atom": 380, "magnetic_order": "none"}, "notes_on_the_results": {"notes": ["The remaining notes are on the crystal's structure and ground state.", "Its volume ends 8% smaller than in the measured structure from which it began. The calculation leaves out thermal and zero-point expansion."]}, "run_times": {"this_property": ["Our DFT code, r²SCAN+rVV10 single point with Bader charges (76 atoms, 72 k-points): 35 s on 16 vCPUs (AMD EPYC)."]}}